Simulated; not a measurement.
{"formula": "Ce3Ni2Si8", "space_group": "Cmmm", "property": "magnetic ground state among collinear orders", "method": {"name": "r²SCAN", "program": "dft", "known_error": "On compounds of Ce, Yb and the actinides in our tests, it told rightly whether a magnet has a net moment or is an antiferromagnet in 29 of 41, and gave moments to 30 of 43 that have no magnetic order."}, "notes": ["The moments are spins alone, and a site's is that within a sphere whose radius is about 0.4 of its atom's shortest bond.", "A label such as Ce1 counts that element's sites, in the structure's order.", "r²SCAN leaves the 4f electron of trivalent Ce at the Fermi level, which can make an insulator a metal. A partly filled 4f shell has several states in r²SCAN, and a calculation can end in one that is up to 0.1 eV per atom above the lowest.", "r²SCAN can give a metal moments that are too large, or that the real one lacks, and can choose the wrong order.", "The moment on Ce is the spin alone, without the orbital moment, which opposes the spin and is usually larger."], "caution": "Some of these results are doubtful; see the notes after them.", "values": {"magnetic_order": "antiferromagnetic", "kind_of_order_is_decided_in_this_method": true, "net_moment_μB_per_formula_unit": 0.0, "site_moments_μB": {"Ce1": [0.81, -0.81], "Ce2": [0.86, -0.86]}, "list_of_orders": [{"order": "the ground state's order (spins opposed in none of the Ce2–Ce2 pairs at 3.86 Å, all of the Ce1–Ce1 pairs at 4.22 Å and half of the Ce1–Ce2 pairs at 5.68 Å)", "energy_meV_per_magnetic_atom": -37}, {"order": "spins opposed in half of the Ce2–Ce2 pairs at 3.86 Å, all of the Ce1–Ce1 pairs at 4.22 Å and half of the Ce1–Ce2 pairs at 5.68 Å", "energy_meV_per_magnetic_atom": -37}, {"order": "spins opposed in all of the Ce2–Ce2 pairs at 3.86 Å, all of the Ce1–Ce1 pairs at 4.22 Å and half of the Ce1–Ce2 pairs at 5.68 Å", "energy_meV_per_magnetic_atom": -24}, {"order": "spins opposed in none of the Ce2–Ce2 pairs at 3.86 Å, none of the Ce1–Ce1 pairs at 4.22 Å and all of the Ce1–Ce2 pairs at 5.68 Å", "energy_meV_per_magnetic_atom": 0}]}, "structure": {"cell": {"a": 4.16, "b": 25.699, "c": 4.246}, "sites": [["Ce", "2a", 0, 0, 0], ["Ce", "4j", 0, 0.3134, 0.5], ["Ni", "4i", 0, 0.1321, 0], ["Si", "4i", 0, 0.2237, 0], ["Si", "4i", 0, 0.4053, 0], ["Si", "4j", 0, 0.0957, 0.5], ["Si", "4j", 0, 0.4539, 0.5]], "relaxed_in": "r²SCAN", "starting_structure": "a measured one from the Crystallography Open Database"}, "ground_state": {"method": "r²SCAN", "program": "dft", "energy_above_hull_meV_per_atom": 55}, "notes_on_the_results": {"notes": ["By their coarse meshes of k-points, the list's energies can be several meV off.", "Spins are parallel out to 4.16 Å, and opposed in all of the Ce1–Ce1 pairs at 4.25 Å and in all of the Ce2–Ce2 pairs at 4.25 Å. The spins form (001) layers 2.1 Å apart, two up and two down.", "This is the lowest state found from ten collinear starts. The list's distances and energies, per Ce, are from rougher runs with fewer k-points, on the structure to which parallel spins first relaxed. With the two compared states relaxed and with the full k-points, this state lies 5.5 meV per Ce below the state that parallel spins led to. Some spins of a parallel start turned over by themselves, so there is no relaxed parallel state to compare with. The list leaves out further states, from −22 up.", "The state that parallel spins led to gains 47 meV per Ce in another structure, to which an opposed order led, and the comparison allows for that. Much of that gain may come from another filling of the f orbitals, and not from the atoms' moves."]}}